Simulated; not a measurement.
{"formula": "C5H9NO2PbS", "space_group": "P2_1", "property": "lattice thermal conductivity", "of": {"temperature_K": 600}, "method": {"name": "the phonons' Boltzmann equation with three-phonon, four-phonon and isotope scattering, and wave-like tunnelling between branches, on forces from r²SCAN+rVV10", "program": "The DFT code, phono3py 4.13 and FourPhonon 1.3, with our own scripts for the force constants", "known_error": "In our tests near 300 K, some in PBEsol, crystals that were too anharmonic for this method or had imaginary modes came out at 0.3 to 4 times the measured value."}, "notes": ["Wavevectors q are in the reciprocal axes of the conventional cell.", "The vibrations are calculated without spin–orbit coupling, which can shift them with such heavy atoms.", "The remaining notes are on the crystal's structure and ground state.", "The gap in r²SCAN+rVV10 is typically 20 to 30% too narrow, by our tests.", "With spin–orbit coupling a gap in r²SCAN+rVV10 is usually too narrow, so it needn't be nearer the real one than the gap without."], "caution": "Some of these results are doubtful; see the notes after them.", "structure": {"cell": {"a": 6.211, "b": 6.139, "c": 10.131, "beta": 108.01}, "sites": [["N", "2a", 0.046, 0.0026, 0.3268], ["H", "2a", 0.0476, 0.6464, 0.8743], ["H", "2a", 0.0471, 0.8471, 0.2899], ["H", "2a", 0.1099, 0.5268, 0.6606], ["H", "2a", 0.2004, 0.9136, 0.0378], ["H", "2a", 0.2258, 0.3012, 0.0078], ["H", "2a", 0.29, 0.7871, 0.2032], ["H", "2a", 0.3455, 0.4803, 0.1486], ["H", "2a", 0.4929, 0.8949, 0.1314], ["H", "2a", 0.4802, 0.7919, 0.9027], ["Pb", "2a", 0.2942, 0.1108, 0.5583], ["C", "2a", 0.0375, 0.3929, 0.2815], ["C", "2a", 0.078, 0.1666, 0.2287], ["C", "2a", 0.3128, 0.1418, 0.2067], ["C", "2a", 0.3245, 0.9198, 0.1414], ["C", "2a", 0.3531, 0.3163, 0.11], ["O", "2a", 0.0199, 0.0462, 0.8015], ["O", "2a", 0.0624, 0.4081, 0.4116], ["S", "2a", 0.4578, 0.6497, 0.6245]], "relaxed_in": "r²SCAN+rVV10", "starting_structure": "a measured one from the Crystallography Open Database"}, "values": {"conductivity_W_per_m_K": null}, "ground_state": {"method": "r²SCAN+rVV10", "program": "dft", "energy_above_hull_meV_per_atom": 123, "magnetic_order": "none"}, "notes_on_the_results": {"notes": ["The conductivity isn't settled, since the calculation gives its phonons a mean width of 42.3% of their frequencies, counting none as over 100%, which is too wide for the method, whose limit is 8%. That width may be the method's error, since the crystal has stiff bonds, with phonons up to 3356 cm⁻¹, and where such bonds swing, as in a molecular ion, this method can overstate four-phonon scattering. Without four-phonon scattering, whose calculated rates are unsure once they are so high, the mean width would be 5.2%. The fitted force constants give no imaginary phonon.", "Much of the heat would pass by tunnelling between modes, which this method overestimates in a crystal of weakly bound layers, chains or molecules. The solution itself came to 2.64 W/(m K), as a mean over directions. That and the figures below may be far off, and count as no values. In our tests, crystals that were too anharmonic mostly came out at 0.4 to 0.9 times their measured conductivities, but CuI at 4 times. The force constants were fitted to the forces in 142 randomly displaced supercells, with Born charges found by perturbation theory with r²SCAN.", "By direction, the solution came to 2.50 W/(m K) along a, 2.63 along b and 2.60 along c, and its principal values are 2.34, 2.63 and 2.95. The lowest lies 31° from a. The lowest isn't settled, since much of it is tunnelling between modes, which this method overestimates across weakly bound layers or chains.", "The heat capacity is 2.68 MJ/(m³ K). In displacements as large as classical thermal motion's, the cubic forces are 18% of the harmonic ones. The strongest bonds set that figure, which says little of a loosely held atom. Over all the modes, most of which carry little heat, the phonons' widths are on average 42.3% of their frequencies, and would be 5.2% without four-phonon scattering. Four-phonon collisions make 54% of the scattering of those that carry the heat.", "Half of the heat is carried by phonons below 28 cm⁻¹, and nine tenths below 83, in a spectrum that reaches 3356 and whose widest gap runs from 1652 to 2980. Half is carried by free paths of over 2.5 nm, in modes that hold 0.36% of the heat capacity. Half is carried by phonons that are faster than 1.7 km/s, and half by those that live longer than 1.7 ps. These medians follow whichever modes still carry the heat, so more scattering can raise them.", "By frequency, in steps of 20 cm⁻¹ from zero, the shares of the heat are 27, 53, 8, 2, 3, 2 and 1%, with 5% above 140. By branch, counted from the lowest at each wavevector, the first 6 carry 24, 35, 26, 1, 1 and 1%, and the other 108 together 12%.", "These are the 8 modes with the largest shares of the heat on this mesh of 147 wavevectors, each with its number of equivalent wavevectors, its frequency, speed and lifetime, and their joint share: branch 2 at q = (0, 1/7, 0), ×2, 15 cm⁻¹, 2.0 km/s, 10 ps, 10.2%; branch 3 at q = (1/7, 1/7, −1/7), ×4, 35 cm⁻¹, 2.7 km/s, 1.9 ps, 6.4%; branch 3 at q = (1/7, 0, −1/7), ×2, 28 cm⁻¹, 2.9 km/s, 2.5 ps, 5.5%; branch 3 at q = (0, 1/7, 0), ×2, 26 cm⁻¹, 2.7 km/s, 2.7 ps, 4.9%; branch 1 at q = (1/7, 0, −1/7), ×2, 12 cm⁻¹, 1.6 km/s, 6.5 ps, 4.3%; branch 2 at q = (1/7, 0, −1/7), ×2, 15 cm⁻¹, 1.7 km/s, 5.4 ps, 4.1%; branch 1 at q = (0, 1/7, 0), ×2, 11 cm⁻¹, 1.7 km/s, 3.7 ps, 2.7%; branch 2 at q = (1/7, 1/7, −1/7), ×4, 23 cm⁻¹, 1.6 km/s, 2.2 ps, 2.6%. The modes nearest Γ also stand for the longer waves that the mesh misses, so their shares, and those of the lowest frequencies, depend on the mesh. The four-phonon rates are sampled at random, so the lifetime and share of a mode that is scattered mostly that way can be far off.", "It would be 7% higher without four-phonon scattering, the same with one isotope of each element, and the same by relaxation times, which treat every collision as resisting the flow. Tunnelling between modes gives 97% of it, or 2.5 W/(m K), which is left out of the shares of the heat above. In grains of 100 nm, whose walls scatter every phonon, it is 2.63 W/(m K), or 100% as much. That includes 2.5 W/(m K) of tunnelling, which was calculated again with the walls' scattering added to the modes' widths. Of the heat in those grains, tunnelling aside, half is carried below 28 cm⁻¹ and nine tenths below 87, and the lowest three branches carry 84%. Tunnelling isn't calculated again for the mean values without four-phonon scattering and with one isotope of each element, but is held at 2.5 W/(m K).", "By the fitted force constants, the lowest optical mode at Γ is 54 cm⁻¹, with 60% of its kinetic energy on Pb, 17% on C and 12% on O; and the lowest mode of the waves that double the cell, at q = (0, 0, 1/2), is 20 cm⁻¹, moving the atoms mostly along b, with 72% of its kinetic energy on Pb. Under 40 cm⁻¹ the fit can be off by tens of cm⁻¹, and can hide a weak instability. A mode can be low because its atoms are heavy, so these shares needn't show which atom is held most loosely.", "At 600 K its phonons are strongly damped. Heat then also shifts their frequencies, which is left out, and can change the value by a third or more. The widths and the four-phonon share may be too high, and the conductivity too low, since the crystal has stiff bonds, with phonons up to 3356 cm⁻¹, and where such bonds swing, as in a molecular ion, this method can overstate four-phonon scattering. Hydrogen's zero-point motion is large, and its effect on the force constants is left out. In our test, r²SCAN gave LiH 1.5 times its measured conductivity, and NaH 3 times a pressed pellet's.", "In its harmonic spectrum, by frozen waves, a mode at Γ or on the zone's boundary is too soft, beside the calculation's noise, to be sure of its frequency or that it's real."]}, "run_times": {"this_property": ["Drawing of randomly displaced supercells: 9 s on 4 vCPUs (AMD EPYC).", "r²SCAN+rVV10 single point, 146 runs: from 5 s (190 atoms, 1 k-point) to 29 s (190 atoms, 4 k-points) on 16 vCPUs, summing to 30 min.", "r²SCAN DFPT permittivity and Born charges with their ground state (38 atoms, 24 k-points, further k-points of its own for the field's response): 43 s on 16 vCPUs (Intel Xeon).", "phono3py and FourPhonon, phonon Boltzmann transport with three-phonon scattering and randomly sampled four-phonon processes, after a fit of force constants to given forces (38 atoms, 147 three-phonon q-points): 42 min on 32 vCPUs (AMD EPYC).", "Together these used 30 vCPU-hours."]}}